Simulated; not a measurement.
{"material": "amorphous La₀.₆Si₀.₄O₁.₇ on 4H-SiC", "family": "amorphous insulators on GaN and silicon carbide", "design": {"channel": "4H-SiC", "host": "La", "guest": "Si", "share": 0.4, "nitrogen": 0}, "what": "one cell of amorphous La₀.₆Si₀.₄O₁.₇", "formula": "La22O63Si15", "method": "Quenched from the melt with the learned potential PET-MAD, which also gave the vibrations, and relaxed with its cell in r²SCAN (our DFT code). The gap with vibrations is from one snapshot, so its difference from the gap at rest is noisy. A gap is at Γ. It passes over one filled level for every 20 anions, and up to as many empty ones that are spread over fewer than ten atoms. The optical permittivity is from r²SCAN in VASP.", "check_against_measurements": {"summary": "Barriers for holes were compared with 18 photoemission values from three groups, mostly of simple oxides on GaN. A change of insulator within one group's values was 0.63 eV off, against 1.03 eV for predicting no change, but among the metal oxides alone it was hardly better than predicting no change. Barriers for electrons failed the same check (1.6 eV off, no better than no change), and oxynitrides, the interface's own dipole and the other properties are unchecked.", "properties": {"barrier for holes": {"bar": "missed, with an error in a change of 0.63 eV, where 0.5 was allowed and predicting no change gives 1.03", "least_change_taken_as_resolved": "0.65 eV"}}, "failed": {"barrier for electrons": "an error in a change of 1.63 eV, against a bar of 0.50 and 1.60 for predicting no change"}}, "known_limit": "Against 12 measured cases on GaN and SiC, ten of this method's conduction edges were within about 0.8 eV, as often high as low. MgO's was about 3 eV too low, and that of an oxide of Al and Ti 1.5 eV too high. So a change in the barrier for electrons between insulators was no better than predicting none.", "caveats": ["By our own rule, a cell is partly crystallised if its cations' strongest Bragg peak is over half a perfect crystal's. Glassy ones have 0.15 to 0.4 of it, and some lie between.", "The hybrid's gaps of these glasses can miss those of real films by about 2 eV either way. Silica's is 9.9 eV against a measured 8.9 (Afanas'ev and Stesmans, 2000), and MgO's barriers on GaN are 2.3 eV for holes and 0.1 for electrons, against a measured 1.2 and 2.8 (Supardan and colleagues, 2019)."], "quench_ps": 13.8, "partly_crystallised": false, "density_g_cm3": 4.864, "optical_permittivity_zz": 3.338, "gap_ev": {"r2scan": 4.339, "hse06": 5.464, "dielectric_dependent_pbe0": 6.659, "dielectric_dependent_pbe0_with_vibrations": 6.317}, "cations": {"La": {"anions_around": 7.182, "median_bond_angstrom": 2.525}, "Si": {"anions_around": 4.0, "median_bond_angstrom": 1.632}}, "largest_force_left_ev_angstrom": 0.018, "structure_from_learned_potential": {"lattice_angstrom": [[11.517, 0.0, 0.0], [0.0, 11.517, 0.0], [0.0, 0.0, 11.517]], "sites_fractional": [["La", 0.1582, 0.5625, 0.0754], ["La", 0.495, 0.2178, 0.6145], ["La", 0.2977, 0.0934, 0.189], ["Si", 0.7078, 0.7991, 0.8232], ["Si", 0.9833, 0.3347, 0.929], ["O", 0.2394, 0.8413, 0.6021], ["O", 0.1491, 0.3101, 0.4829], ["La", 0.5636, 0.2261, 0.1547], ["O", 0.1324, 0.7086, 0.2188], ["O", 0.8221, 0.905, 0.513], ["O", 0.5408, 0.4492, 0.1935], ["O", 0.7803, 0.5347, 0.0451], ["O", 0.1533, 0.4009, 0.69], ["La", 0.004, 0.8721, 0.0573], ["O", 0.2892, 0.6589, 0.4588], ["O", 0.9617, 0.6815, 0.99], ["O", 0.0131, 0.0239, 0.5082], ["O", 0.7231, 0.4535, 0.3289], ["Si", 0.9317, 0.9296, 0.7749], ["O", 0.3091, 0.9095, 0.8607], ["Si", 0.7841, 0.089, 0.134], ["O", 0.9665, 0.8528, 0.2589], ["La", 0.9437, 0.0558, 0.3191], ["O", 0.7757, 0.2213, 0.1848], ["La", 0.4759, 0.9228, 0.7161], ["O", 0.1922, 0.9835, 0.0438], ["Si", 0.0762, 0.4983, 0.7613], ["La", 0.7432, 0.1469, 0.8381], ["O", 0.8492, 0.2908, 0.9377], ["O", 0.3326, 0.5499, 0.2259], ["O", 0.6765, 0.7836, 0.6885], ["O", 0.3877, 0.2658, 0.8071], ["O", 0.8144, 0.8976, 0.8508], ["O", 0.5429, 0.1047, 0.8109], ["O", 0.4022, 0.406, 0.5906], ["Si", 0.8228, 0.6623, 0.004], ["La", 0.8767, 0.6995, 0.5629], ["O", 0.4919, 0.0575, 0.2157], ["O", 0.1338, 0.1654, 0.311], ["O", 0.4047, 0.1421, 0.9979], ["La", 0.7038, 0.6588, 0.2577], ["O", 0.0794, 0.2407, 0.898], ["O", 0.5635, 0.3002, 0.3833], ["O", 0.1404, 0.17, 0.6604], ["O", 0.0357, 0.6041, 0.683], ["La", 0.3048, 0.4617, 0.424], ["La", 0.5785, 0.6118, 0.5872], ["Si", 0.274, 0.877, 0.9937], ["O", 0.6875, 0.2791, 0.6933], ["O", 0.455, 0.7964, 0.5311], ["La", 0.7934, 0.3304, 0.5155], ["O", 0.5165, 0.5321, 0.4013], ["O", 0.04, 0.9586, 0.8568], ["La", 0.3672, 0.4722, 0.7925], ["O", 0.5552, 0.5284, 0.7748], ["O", 0.9676, 0.4372, 0.8275], ["O", 0.8821, 0.0419, 0.6991], ["O", 0.0228, 0.4061, 0.0452], ["O", 0.7571, 0.5176, 0.6193], ["Si", 0.3297, 0.7386, 0.5667], ["Si", 0.583, 0.4294, 0.3347], ["Si", 0.0902, 0.2955, 0.3501], ["O", 0.8122, 0.1239, 0.4855], ["O", 0.1332, 0.4076, 0.2812], ["O", 0.9575, 0.31, 0.6142], ["O", 0.1899, 0.7633, 0.9836], ["La", 0.2147, 0.0263, 0.5139], ["Si", 0.0105, 0.7193, 0.294], ["La", 0.3427, 0.7681, 0.2835], ["Si", 0.0937, 0.2922, 0.6164], ["O", 0.5508, 0.7957, 0.258], ["O", 0.5681, 0.0304, 0.5687], ["O", 0.3676, 0.3154, 0.2001], ["O", 0.2781, 0.9509, 0.3341], ["O", 0.917, 0.0562, 0.1036], ["O", 0.6902, 0.0768, 0.0304], ["O", 0.7036, 0.7153, 0.4422], ["O", 0.7644, 0.7656, 0.082], ["O", 0.3754, 0.8572, 0.0878], ["La", 0.8802, 0.4076, 0.1865], ["La", 0.1515, 0.7543, 0.7736], ["La", 0.726, 0.4546, 0.8209], ["Si", 0.3966, 0.446, 0.1533], ["O", 0.3446, 0.6645, 0.6864], ["O", 0.5833, 0.284, 0.9419], ["O", 0.0214, 0.7071, 0.4312], ["O", 0.7422, 0.0023, 0.2397], ["O", 0.9492, 0.2889, 0.3531], ["O", 0.3598, 0.4711, 0.0203], ["La", 0.2176, 0.1137, 0.84], ["La", 0.5785, 0.9062, 0.0913], ["O", 0.9183, 0.6195, 0.2451], ["La", 0.6359, 0.9215, 0.4231], ["O", 0.17, 0.55, 0.8554], ["Si", 0.4787, 0.2018, 0.8945], ["Si", 0.8801, 0.024, 0.5567], ["O", 0.9717, 0.8269, 0.693], ["O", 0.5953, 0.8488, 0.8885], ["O", 0.3482, 0.0702, 0.6584], ["O", 0.7639, 0.6763, 0.871]]}, "structure_after_r2scan": {"lattice_angstrom": [[11.523, 0.017, 0.119], [0.017, 11.415, 0.232], [0.119, 0.232, 11.646]], "sites_fractional": [["La", 0.1506, 0.5536, 0.0786], ["La", 0.4991, 0.2199, 0.6132], ["La", 0.2988, 0.0926, 0.1825], ["Si", 0.7038, 0.7973, 0.8259], ["Si", 0.9805, 0.331, 0.9201], ["O", 0.2407, 0.8485, 0.6061], ["O", 0.1479, 0.3239, 0.4693], ["La", 0.5657, 0.2318, 0.1396], ["O", 0.1295, 0.7052, 0.2147], ["O", 0.8242, 0.9045, 0.5156], ["O", 0.5321, 0.443, 0.2019], ["O", 0.778, 0.5332, 0.0556], ["O", 0.1598, 0.4035, 0.6772], ["La", 0.0049, 0.8687, 0.0623], ["O", 0.2947, 0.6694, 0.4664], ["O", 0.9598, 0.681, 0.9923], ["O", 0.0165, 0.0193, 0.5066], ["O", 0.7171, 0.4422, 0.3297], ["Si", 0.9296, 0.9256, 0.7772], ["O", 0.3084, 0.9113, 0.8594], ["Si", 0.7877, 0.09, 0.1347], ["O", 0.9679, 0.85, 0.2645], ["La", 0.9456, 0.0523, 0.3195], ["O", 0.7753, 0.2236, 0.1786], ["La", 0.4756, 0.922, 0.7173], ["O", 0.1909, 0.9807, 0.0425], ["Si", 0.0841, 0.4975, 0.7546], ["La", 0.7424, 0.1404, 0.8313], ["O", 0.8468, 0.2845, 0.9206], ["O", 0.3249, 0.5369, 0.2443], ["O", 0.6745, 0.7826, 0.6933], ["O", 0.3829, 0.2658, 0.8062], ["O", 0.8077, 0.8988, 0.8498], ["O", 0.541, 0.1029, 0.81], ["O", 0.419, 0.4287, 0.6032], ["Si", 0.8205, 0.6615, 0.0084], ["La", 0.8812, 0.6983, 0.566], ["O", 0.4955, 0.0634, 0.2097], ["O", 0.1394, 0.1666, 0.3126], ["O", 0.4074, 0.1386, 0.9977], ["La", 0.7016, 0.6576, 0.265], ["O", 0.0795, 0.2389, 0.89], ["O", 0.5422, 0.3059, 0.406], ["O", 0.1382, 0.1738, 0.6468], ["O", 0.0485, 0.6089, 0.6775], ["La", 0.3114, 0.4709, 0.452], ["La", 0.578, 0.6126, 0.5896], ["Si", 0.2738, 0.8754, 0.9928], ["O", 0.6886, 0.2785, 0.6899], ["O", 0.4599, 0.8037, 0.5381], ["La", 0.7948, 0.3309, 0.5148], ["O", 0.522, 0.5422, 0.3988], ["O", 0.0366, 0.9531, 0.8573], ["La", 0.3757, 0.4766, 0.8068], ["O", 0.5596, 0.5356, 0.7821], ["O", 0.9709, 0.4371, 0.8174], ["O", 0.8864, 0.0407, 0.697], ["O", 0.0131, 0.3997, 0.0344], ["O", 0.7589, 0.5204, 0.6202], ["Si", 0.3328, 0.7467, 0.5724], ["Si", 0.5759, 0.4277, 0.3406], ["Si", 0.0884, 0.297, 0.341], ["O", 0.8149, 0.1251, 0.488], ["O", 0.1078, 0.406, 0.2523], ["O", 0.9595, 0.3243, 0.6074], ["O", 0.1921, 0.7591, 0.9848], ["La", 0.2187, 0.0315, 0.5059], ["Si", 0.0097, 0.7123, 0.2952], ["La", 0.3405, 0.7645, 0.2796], ["Si", 0.0944, 0.3001, 0.6049], ["O", 0.5483, 0.7959, 0.2594], ["O", 0.5725, 0.0333, 0.5712], ["O", 0.3641, 0.3027, 0.1959], ["O", 0.282, 0.9473, 0.3334], ["O", 0.9217, 0.057, 0.1072], ["O", 0.6972, 0.077, 0.0307], ["O", 0.7073, 0.7183, 0.4444], ["O", 0.7624, 0.7659, 0.0836], ["O", 0.3762, 0.8557, 0.0844], ["La", 0.8848, 0.4068, 0.1903], ["La", 0.1512, 0.755, 0.7787], ["La", 0.7305, 0.4545, 0.8186], ["Si", 0.3881, 0.4409, 0.1647], ["O", 0.3458, 0.669, 0.6922], ["O", 0.5788, 0.2867, 0.931], ["O", 0.0228, 0.6894, 0.4299], ["O", 0.7458, 0.0023, 0.2433], ["O", 0.9484, 0.2805, 0.3555], ["O", 0.3551, 0.478, 0.0335], ["La", 0.2152, 0.1141, 0.8271], ["La", 0.5793, 0.9072, 0.0906], ["O", 0.9153, 0.6176, 0.2472], ["La", 0.6365, 0.9226, 0.4265], ["O", 0.1723, 0.5428, 0.8524], ["Si", 0.4764, 0.2, 0.8903], ["Si", 0.8834, 0.0223, 0.557], ["O", 0.9682, 0.8212, 0.7001], ["O", 0.5909, 0.847, 0.8912], ["O", 0.3485, 0.0759, 0.6519], ["O", 0.7629, 0.6746, 0.8767]]}, "run_times": ["r²SCAN and HSE06 on the channel's crystal in our DFT code (8 atoms): 8 s on 16 vCPUs (Intel Xeon).", "melt, quench and vibrations of the glass with PET-MAD, 6 runs (100 atoms): 1,531 to 2,599 s each on 4 vCPUs (AMD EPYC).", "r²SCAN relaxation of the glass in our DFT code, 6 runs (100 atoms): 172 to 604 s each on 16 vCPUs (AMD EPYC, Intel Xeon).", "levels of the glass in our DFT code, once with HSE06 and twice with dielectric-dependent PBE0, 6 runs (100 atoms): 292 to 605 s each on 16 vCPUs (AMD EPYC, Intel Xeon).", "melt and quench of the insulator on the channel with PET-MAD, 10 runs (269 atoms): 635 to 2,319 s each on 16 vCPUs (AMD EPYC, Intel Xeon).", "r²SCAN relaxation of the stack in our DFT code, 10 runs (365 atoms): 213 to 415 s each on 16 vCPUs (AMD EPYC, Intel Xeon)."]}